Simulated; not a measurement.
{"formula": "NiCoMnF6", "space_group": "P4_2nm", "property": "relaxed structure and formation energy", "method": {"name": "r²SCAN+U (U = 2.4 eV on Ni, 2.3 eV on Co and 1.7 eV on Mn)", "program": "dft", "known_error": "On oxides and halides with a U in our tests, it missed measured formation enthalpies by 0.03 eV per atom and volumes by 1% on average. Its competing phases and elements may have used any of our builds. Put on one zero, their energies agreed within 0.13 meV per atom in nine of ten, but about one magnetic run in fifty ended in another state."}, "notes": ["A learned potential took the relaxation's first steps, and DFT finished it. No distortion of lower symmetry was looked for, except any that an order of spins or orbitals brings, so the crystal may be unstable against one.", "The hull is built from a list of measured and predicted phases of these elements, in the same method. Most of those were relaxed by a learned potential and then loosely by DFT, which in a few left the potential's cell as it was.", "The energies of the metals with a U, and of O₂, F₂ and Cl₂, each have a shift that is fitted to measured formation enthalpies.", "In our tests on fluorides of Cr and Co, the method favoured the metal's higher valence by about 0.2 eV per metal atom, which bears on the energy above the hull.", "A label such as F1 counts that element's sites, in the structure's order.", "The formation energy is relative to Ni's fitted energy, Co's fitted energy, Mn's fitted energy and F₂'s fitted energy.", "Our list of phases has no other structure of this formula, so none was compared.", "In our tests on five chlorides and bromides, the gap in r²SCAN with a U was up to 1.5 eV too narrow. We have tested no fluoride, whose gap may be several eV too narrow.", "r²SCAN+U can choose the wrong magnetic order, or give one to a crystal that really has none."], "caution": "Some of these results are doubtful; see the notes after them.", "values": {"formation_energy_eV_per_atom": -2.539, "energy_above_hull_meV_per_atom": 3, "band_gap_eV": 3.45, "gap_is_direct": true, "least_direct_gap_eV": 3.45, "density_g_per_cm3": 4.42, "volume_Å3_per_atom": 11.97, "magnetic_order": "antiferromagnetic", "kind_of_order_is_decided_in_this_method": true, "net_moment_μB_per_formula_unit": 0.0, "dimensions_of_bonding": 3, "is_polar": true, "nearest_neighbours_Å": {"Ni–F": 2.0, "Co–F": 2.03, "Mn–F": 2.09}, "neighbours": {"Ni": "6 F (2 at 2.00, 2 at 2.02 and 2 at 2.03 Å) [NiF₆ octahedron, angles 78 to 100°]", "Co": "6 F (2 at 2.03 and 4 at 2.06 Å) [CoF₆ octahedron, angles 76 to 101°]", "Mn": "6 F (2 at 2.09, 2 at 2.12 and 2 at 2.13 Å) [MnF₆ octahedron, angles 78 to 101°]", "F1": "1 Ni at 2.02 Å, 1 Co at 2.06 Å and 1 Mn at 2.09 Å", "F2": "1 Co at 2.03 Å, 1 Ni at 2.03 Å and 1 Mn at 2.13 Å", "F3": "1 Ni at 2.00 Å, 1 Co at 2.06 Å and 1 Mn at 2.12 Å"}, "shortest_distances_of_other_pairs_Å": {"Co–Mn": 3.17, "Ni–Mn": 3.18, "Ni–Co": 3.19}, "lowest_mixture_of_other_formulas": [{"formula": "CoF2", "space_group": "P4_2/mnm", "share_of_atoms": 0.333, "formation_energy_eV_per_atom": -2.363, "structure_is_from": "the Materials Project"}, {"formula": "MnF2", "space_group": "P4_2/mnm", "share_of_atoms": 0.333, "formation_energy_eV_per_atom": -2.953, "structure_is_from": "the Materials Project"}, {"formula": "NiF2", "space_group": "P4_2/mnm", "share_of_atoms": 0.333, "formation_energy_eV_per_atom": -2.309, "structure_is_from": "the Materials Project"}], "energy_above_that_mixture_meV_per_atom": 3}, "structure": {"cell": {"a": 4.753, "c": 9.537}, "sites": [["Ni", "2a", 0, 0, 0], ["Co", "2a", 0, 0, 0.334], ["Mn", "2a", 0, 0, 0.6665], ["F", "4c", 0.1892, 0.1892, 0.1642], ["F", "4c", 0.1987, 0.1987, 0.8402], ["F", "4c", 0.202, 0.202, 0.4963]], "relaxed_in": "r²SCAN+U (U = 2.4 eV on Ni, 2.3 eV on Co and 1.7 eV on Mn)", "before_relaxation": {"source": "a calculated one from the Alexandria database", "space_group": "P4_2nm", "cell": {"a": 4.808, "c": 9.664}, "sites": [["Ni", "2a", 0, 0, 0], ["Co", "2a", 0, 0, 0.3342], ["Mn", "2a", 0, 0, 0.6664], ["F", "4c", 0.1883, 0.1883, 0.1647], ["F", "4c", 0.1984, 0.1984, 0.8402], ["F", "4c", 0.2013, 0.2013, 0.496]]}}, "notes_on_the_results": {"notes": ["Through its 6 F, Ni shares edges with 1 Co and 1 Mn, and corners with 4 Co and 4 Mn. Through its 6 F, Co shares edges with 1 Ni and 1 Mn, and corners with 4 Ni and 4 Mn. Through its 6 F, Mn shares edges with 1 Ni and 1 Co, and corners with 4 Ni and 4 Co.", "Occupations of the d shells' natural orbitals, out of 1 for each spin, with U = 2.3 eV on Co and 1.7 eV on Mn and 2.4 eV on Ni: Ni, majority 1.00 × 5 and minority 1.00 × 3, 0.10 × 2; Co, majority 1.00 × 5 and minority 1.00 × 2, 0.09, 0.08, 0.03; Mn, majority 1.00 × 3, 0.99 × 2 and minority 0.07 × 2, 0.02 × 3.", "The electrons with a U may settle in several states, and this is the lowest that a search found in this cell.", "The band gap is direct, at R. The conduction bands are as low at X, to within 0.01 eV."]}, "run_times": {"relaxation_and_ground_state": ["The learned potential PET-OMat, first guess at the structure, which DFT may not use (18 atoms): 8 s on 4 vCPUs (Intel Xeon).", "r²SCAN+U single point, 35 runs (spin-polarised): from 16 s (18 atoms, 32 k-points, light settings) to 60 s (18 atoms, 192 k-points) on 4 vCPUs (AMD EPYC), summing to 14 min.", "r²SCAN+U single point, 9 runs (spin-polarised): from 12 s (36 atoms, 16 k-points, light settings) to 25 s (18 atoms, 192 k-points) on 16 vCPUs (AMD EPYC), summing to 2.5 min.", "r²SCAN+U search for the lowest filling of the orbitals, 2 runs (18 atoms, 18 k-points, spin-polarised, light settings): 23 s to 4.3 min each on 4 vCPUs (AMD EPYC).", "r²SCAN+U relaxation, 2 runs (18 atoms, spin-polarised, 5 steps): 16 s (75 k-points) and 42 s (192 k-points) on 16 vCPUs (AMD EPYC).", "r²SCAN+U single point with band energies, 2 runs (18 atoms, 192 k-points, spin-polarised): 34 s (bands at 36 k-points) and 35 s (bands at 69 k-points) on 16 vCPUs (AMD EPYC).", "Together these used 2.5 vCPU-hours."]}}